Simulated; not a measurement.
{"material": "amorphous Hf₈₂Si₁₈ oxide", "nominal_atomic_percent": {"Hf": 27.33, "O": 66.67, "Si": 6.0}, "how_its_cells_were_made": "The learned potential PET-MAD-S 1.6 cooled 6 melts of about 100 atoms (starting temperature 3900 to 4400 K) at 87 to 98 K/ps, with its pressure corrected to DFT's, to 45% of their starting temperature, and then to 300 K in a few ps. VASP, in r²SCAN+rVV10 without spin, then relaxed each glass's atoms and volume at 0 K. Springs kept the hot anions from pairing. So fast a quench leaves more disorder than a real glass has, and the composition may really crystallise or unmix.", "cell": "Number 2 of 6. One cell's values scatter about the glass's.", "atoms_in_the_cell": {"Hf": 27, "O": 66, "Si": 6}, "structure": {"method": "A learned potential's quench, last relaxed in r²SCAN+rVV10 by our DFT code.", "cubic_cell_side_angstrom": 10.837, "positions_angstrom": {"Hf": [[6.5, 5.29, 10.4], [8.79, 8.9, 8.72], [6.39, 3.77, 2.74], [5.86, 1.33, 5.21], [6.2, 8.5, 5.69], [10.45, 7.22, 6.22], [3.84, 10.67, 2.38], [0.93, 9.98, 3.62], [3.32, 10.77, 6.87], [4.42, 2.35, 10.81], [6.93, 8.85, 0.84], [6.25, 10.67, 8.34], [4.73, 7.42, 2.8], [9.98, 9.75, 0.97], [2.36, 10.41, 9.85], [9.27, 1.84, 3.49], [1.04, 1.95, 1.4], [9.1, 10.81, 6.15], [3.66, 3.69, 5.57], [10.09, 1.33, 9.11], [2.9, 6.99, 8.44], [10.56, 5.39, 8.96], [3.52, 4.72, 1.58], [2.65, 8.06, 5.44], [9.85, 4.89, 3.36], [1.71, 7.75, 1.05], [0.07, 3.32, 6.59]], "O": [[6.86, 9.37, 9.78], [1.44, 5.6, 2.11], [2.04, 0.82, 2.78], [8.45, 8.77, 2.37], [5.2, 9.21, 1.78], [1.97, 3.43, 6.46], [3.63, 8.62, 7.14], [9.16, 6.88, 4.48], [7.63, 1.92, 2.15], [1.48, 7.24, 6.96], [2.59, 8.31, 9.92], [2.5, 3.15, 0.76], [0.92, 1.24, 10.35], [5.12, 5.38, 2.77], [10.52, 3.2, 2.24], [0.7, 8.37, 4.84], [8.79, 5.57, 10.18], [6.37, 6.98, 0.69], [8.86, 8.09, 10.84], [10.36, 0.54, 2.11], [4.47, 2.68, 8.85], [6.26, 1.4, 10.62], [1.74, 0.02, 8.04], [4.63, 4.52, 10.78], [6.39, 1.78, 7.37], [10.29, 5.22, 6.93], [8.06, 10.64, 0.84], [9.74, 7.18, 8.26], [9.85, 9.12, 6.86], [2.77, 4.15, 3.75], [10.32, 0.24, 4.55], [7.1, 4.19, 0.97], [10.24, 3.1, 4.75], [2.92, 6.7, 3.91], [2.46, 10.13, 5.13], [3.51, 6.78, 1.23], [5.18, 0.41, 3.65], [8.37, 0.21, 8.15], [9.22, 6.08, 1.92], [6.66, 7.49, 3.71], [1.18, 9.69, 0.5], [4.88, 6.25, 8.62], [3.69, 5.85, 6.34], [8.88, 1.96, 10.53], [4.53, 8.42, 4.59], [7.89, 1.2, 4.95], [4.78, 2.84, 1.9], [3.93, 1.72, 6.04], [10.28, 1.41, 7.02], [8.19, 3.92, 3.68], [6.29, 6.62, 6.35], [5.48, 10.42, 6.35], [5.46, 3.16, 4.53], [0.17, 8.54, 2.3], [0.16, 6.72, 0.02], [4.26, 10.69, 8.79], [10.04, 10.13, 9.76], [1.7, 5.6, 9.07], [5.32, 4.16, 6.9], [0.57, 5.56, 4.61], [3.53, 0.54, 0.48], [2.73, 8.99, 2.61], [7.99, 9.21, 4.92], [10.53, 3.36, 8.71], [7.14, 8.98, 7.44], [6.87, 4.0, 8.88]], "Si": [[7.68, 1.37, 0.6], [5.15, 5.8, 7.08], [5.82, 3.1, 8.09], [9.43, 6.59, 0.43], [8.21, 8.02, 3.77], [1.86, 5.51, 3.68]]}}, "density": {"method": "The volume that VASP's r²SCAN+rVV10 gave after the learned potential's quench.", "known_error": "It was 4% from the measured density (root mean square) in 45 oxide glasses and dense films.", "g_per_cm3": 7.89}, "thermal_conductivity": {"method": "Calculated by the harmonic theory of Allen and Feldman, in r²SCAN+rVV10 without spin, by our plane-wave PAW DFT code. That relaxed the cell's atoms again at its volume, to 0.003 eV/Å, and found its force constants by perturbation theory, at 500 eV and Γ. They were interpolated to 4×4×4 wavevectors, with the long-ranged forces of the Born charges. A mode's diffusivity sums its couplings to the others by the heat flux, and we gave that sum's delta function a Gaussian's standard deviation of 1.2 meV, which is four spacings of the lower half of the modes. The modes have Bose–Einstein statistics, and the structure is frozen at every temperature. Anharmonicity, the long free paths of sound waves, any electrons' heat and a film's interfaces are left out.", "known_error": "It usually reads low, and it failed its check on films. For about 55 bulk oxide glasses at room temperature, it gave a median 0.8 of the measured value, and 0.65 to 1.1 for eight in ten. About a quarter of those were measured as diffusivities, which we multiplied by our own heat capacities. For 19 oxide and nitride films the median was 0.8 too, but that range was 0.5 to 1.6, and it predicted the changes between one laboratory's films no better than assuming none. In–Zn and In–Ga–Zn oxides read 0.45 to 0.75, and no oxide of Hf or Zr could be checked. Other temperatures are nearly unchecked, and the cold values can be much lower still, as Si₃N₄'s was at 100 K.", "at_300_k_w_per_m_k": 0.689, "along_x_y_and_z_at_300_k_w_per_m_k": [0.672, 0.706, 0.69], "by_temperature_w_per_m_k": {"100 K": 0.342, "150 K": 0.469, "200 K": 0.566, "250 K": 0.637, "300 K": 0.689, "400 K": 0.757, "500 K": 0.796, "600 K": 0.82}}, "dielectric_response": {"method": "Perturbation theory in r²SCAN+rVV10 by our DFT code, on a shifted 2×2×2 mesh, with the ions' part from the harmonic modes at Γ. One soft mode can dominate that part in a cell.", "known_error": "These weren't themselves checked against measurements. In 356 oxide cells both constants were a median 2% above those of a method in VASP, whose static constant erred by about 25% against measured oxides. That one was 1.6 to 1.8 times too high for five of nine films with much La or Zr, and only 0.4 to 0.6 of the four highest measured constants, those of Nb₂O₅, SrTa₂O₆, LaLuO₃ and a bismuth borate.", "electronic_dielectric_constant": 3.85, "static_dielectric_constant": 15.1, "mean_born_charges_e": {"Hf": 4.9, "O": -2.32, "Si": 3.4}}, "run_times": ["r²SCAN+rVV10 relaxation, perturbation theory with a field and Allen–Feldman sums in our DFT code (99 atoms): 760 s on 16 vCPUs (AMD EPYC)."]}